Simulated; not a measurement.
{"material": "amorphous Ge₃₇Se₆₃", "family": "selector and phase-change alloys", "design": {"base": "Se", "second": "Ge", "second_percent": 37, "third": null, "third_percent": 0, "fourth": null, "fourth_percent": 0}, "nominal_atomic_percent": {"Ge": 37.0, "Se": 63.0}, "method": "One cell of this glass, which learned potentials quenched from the melt and DFT then relaxed. One cell's values scatter about the glass's. The melts were cooled under a load, which was chosen to bring six trial glasses near their measured densities. So fast a quench leaves more disorder than a real glass has, and the composition may really crystallise or unmix. VASP then calculated the cells in r²SCAN+rVV10 at one k-point, without spin. A cell counts as relaxed if no force is over 0.15 eV/Å. A learned potential proposes how the ions follow a strain or a field, and directions in which it slides are pinned. That can leave one cell's modulus a fifth too high. The moduli are Voigt's averages, an upper bound. Neighbours are counted within 0.4 Å of the sum of their covalent radii but not across four-membered rings, and their means are over the atoms. The mean bond length averages each kind of bond's median. The formation energy is from the elements' crystals and molecules, whose runs had their own cutoff and k-meshes, with no correction. The electrons' responses are plain r²SCAN's. The spectrum is of independent electrons on a finer mesh, with the empty bands raised by HSE06's shift. Tauc's line is fitted where α is 100,000 to 400,000 per cm. The index is at 1550 nm, from that spectrum alone. The index leaves out the defects' absorption, below the Tauc gap or under 0.25 eV in r²SCAN. A nearly gapless cell's index can be a fifth from the others'.", "check_against_measurements": {"summary": "Against measurements on chalcogenide films and glasses, this method's mean error, and its root-mean-square error in a change, were: density 3% low and 4% (32 cases, and 1 with no value); Young's modulus 14% low and 20% (32 cases); index 7% high and 11% (18 cases); dielectric constant κ 4% high and 24% (8 cases, and 2 with no value); Tauc gap 22% low and 29% (27 cases). Over amorphous materials of all sorts, they were 1% high and 2% for 50 bond lengths, and 1% high and 13% for 53 coordination numbers. Between like materials the Tauc gap did no better than predicting no change. There were too few cases to judge dielectric constant κ. No formation energy or thermal conductivity was compared.", "properties": {"density": {"bar": "met", "least_change_taken_as_resolved": "10%"}, "Young's modulus": {"bar": "missed, with an error in a change of 20%, against a bar of 13% and 44% for predicting no change", "least_change_taken_as_resolved": "22%"}, "refractive index": {"bar": "missed, with an error in a change of 11%, against a bar of 3.5% and 22% for predicting no change", "least_change_taken_as_resolved": "13%"}, "mean bond length": {"bar": "missed, with an error in a change of 2.7% among films, against a bar of 2% and 22% for predicting no change", "least_change_taken_as_resolved": "4%"}, "mean coordination number": {"bar": "missed, with an error in a change of 13% (15% among films), against a bar of 10% and 69% for predicting no change", "least_change_taken_as_resolved": "17%"}}, "failed": {"Tauc gap, between like materials": "an error in a change of 29%, against a bar of 9% and 24% for predicting no change"}}, "atoms_in_the_cell": {"Ge": 37, "Se": 63}, "density_g_per_cm3": 4.385, "youngs_modulus_gpa": 19.721, "mean_coordination": 2.72, "mean_bond_length_angstrom": 2.395, "formation_energy_ev_per_atom": -0.186, "static_dielectric_constant": 11.63, "refractive_index": 2.712, "tauc_gap_ev": 1.225, "bulk_modulus_gpa": 15.224, "shear_modulus_gpa": 7.679, "electronic_dielectric_constant": 6.987, "hse06_gap_between_levels_at_gamma_ev": 1.244, "failures": [], "structure_from_the_learned_potential": {"cubic_cell_side_angstrom": 14.178, "positions_angstrom": {"Ge": [[14.144, 10.66, 1.424], [0.561, 6.981, 2.056], [3.156, 0.917, 5.037], [7.683, 8.336, 13.541], [2.239, 11.543, 12.91], [13.115, 4.641, 3.157], [10.201, 10.6, 9.601], [0.715, 6.051, 8.074], [13.999, 13.804, 12.165], [5.212, 11.178, 7.216], [9.702, 5.597, 3.252], [6.3, 9.557, 4.274], [2.467, 8.204, 14.128], [10.948, 12.0, 3.062], [6.04, 1.83, 0.887], [7.615, 4.018, 2.937], [12.11, 2.641, 13.366], [11.203, 4.948, 10.532], [2.178, 9.135, 7.73], [2.932, 0.672, 13.686], [5.175, 2.799, 11.777], [5.024, 5.628, 13.835], [1.983, 12.496, 7.226], [3.522, 4.701, 9.706], [14.09, 13.019, 4.076], [8.203, 4.909, 6.449], [5.581, 7.423, 7.1], [12.777, 8.393, 9.064], [12.333, 11.114, 6.673], [7.573, 10.809, 1.828], [6.147, 1.56, 6.571], [11.432, 5.646, 14.168], [9.383, 1.842, 8.344], [10.367, 8.283, 12.165], [1.415, 4.08, 5.834], [12.811, 1.67, 10.145], [7.71, 13.288, 8.738]], "Se": [[7.933, 7.256, 6.705], [4.267, 0.347, 1.476], [8.282, 8.917, 3.099], [10.045, 4.011, 12.911], [2.461, 0.66, 7.296], [11.137, 3.815, 2.135], [11.685, 0.343, 11.882], [14.168, 8.47, 0.122], [4.729, 7.897, 4.908], [3.105, 2.898, 12.962], [1.629, 6.43, 5.873], [12.04, 14.058, 3.516], [10.341, 8.6, 8.481], [5.336, 13.226, 8.509], [0.669, 4.683, 1.51], [0.206, 10.649, 3.783], [7.218, 10.845, 6.043], [1.402, 3.74, 8.258], [5.847, 7.587, 0.663], [10.934, 10.544, 11.866], [3.401, 9.552, 12.426], [3.273, 3.262, 4.682], [1.705, 7.461, 9.639], [11.503, 12.287, 8.6], [8.202, 7.766, 11.283], [6.105, 5.023, 11.846], [14.153, 11.435, 12.159], [10.684, 10.605, 4.986], [0.693, 0.505, 10.133], [12.558, 6.064, 8.124], [3.482, 13.311, 11.952], [8.65, 0.66, 10.268], [8.175, 3.847, 8.586], [13.867, 13.076, 6.457], [7.567, 10.689, 13.645], [0.566, 0.682, 14.155], [4.672, 2.378, 9.579], [6.738, 1.4, 12.854], [8.803, 12.764, 2.383], [13.502, 3.254, 5.051], [2.096, 11.651, 1.079], [6.491, 3.865, 5.11], [5.338, 10.957, 2.615], [13.647, 9.193, 6.764], [1.622, 0.239, 3.311], [5.367, 0.206, 4.66], [2.703, 5.997, 13.301], [11.76, 2.001, 8.042], [5.048, 5.27, 7.853], [12.906, 7.02, 3.535], [2.694, 8.05, 2.345], [11.925, 11.308, 0.931], [4.905, 9.203, 8.611], [7.895, 11.133, 9.634], [3.357, 11.373, 5.661], [7.984, 1.752, 2.213], [5.328, 4.093, 1.566], [12.219, 6.904, 11.737], [9.891, 7.822, 0.332], [13.327, 3.716, 11.29], [8.521, 0.259, 6.662], [10.227, 4.476, 5.405], [1.862, 11.237, 9.151]]}}, "structure_relaxed_by_dft": {"cubic_cell_side_angstrom": 14.263, "positions_angstrom": {"Ge": [[14.152, 10.817, 1.504], [0.493, 7.085, 1.949], [3.263, 0.878, 5.132], [7.688, 8.187, 13.639], [2.142, 11.754, 13.007], [13.231, 4.647, 3.093], [10.165, 10.502, 9.888], [0.786, 6.028, 8.125], [14.043, 14.077, 12.231], [5.276, 11.268, 7.251], [9.75, 5.566, 3.32], [6.291, 9.515, 4.322], [2.168, 8.258, 13.907], [11.018, 12.099, 3.225], [6.182, 1.976, 0.962], [7.807, 3.87, 3.095], [12.175, 2.762, 13.321], [11.355, 5.081, 10.46], [2.287, 9.159, 7.765], [2.967, 0.79, 13.765], [5.267, 2.877, 11.835], [4.48, 5.553, 13.924], [2.07, 12.543, 7.332], [3.732, 4.767, 9.898], [14.205, 13.066, 4.242], [8.266, 5.0, 6.591], [5.555, 7.441, 7.116], [12.908, 8.471, 9.264], [12.431, 11.158, 6.888], [7.712, 10.668, 1.899], [6.335, 1.659, 6.569], [11.453, 5.514, 0.018], [9.319, 1.891, 8.259], [10.514, 8.161, 12.375], [1.406, 4.056, 5.847], [12.815, 1.747, 10.066], [8.163, 12.847, 8.375]], "Se": [[7.909, 7.346, 6.787], [4.313, 0.487, 1.458], [8.286, 8.772, 3.224], [10.063, 3.991, 12.889], [2.613, 0.592, 7.405], [11.197, 3.772, 2.22], [11.711, 0.522, 11.908], [14.024, 8.703, 0.16], [4.652, 7.924, 4.935], [3.13, 2.966, 12.949], [1.566, 6.414, 5.868], [12.193, 14.137, 3.595], [10.438, 8.517, 8.714], [5.612, 13.14, 8.573], [0.604, 4.811, 1.329], [0.185, 10.693, 3.862], [7.251, 10.852, 6.036], [1.339, 3.69, 8.227], [5.678, 7.668, 0.386], [11.198, 10.379, 12.058], [3.223, 9.748, 12.416], [3.312, 3.226, 4.762], [1.788, 7.502, 9.636], [11.529, 12.209, 8.832], [8.403, 7.574, 11.443], [5.781, 5.211, 11.789], [14.148, 11.709, 12.247], [10.78, 10.749, 5.172], [0.605, 0.55, 10.128], [12.694, 6.147, 8.255], [3.415, 13.488, 12.012], [8.688, 0.479, 9.996], [8.306, 3.996, 8.744], [13.962, 13.125, 6.629], [7.938, 10.57, 13.82], [0.584, 0.834, 14.227], [4.762, 2.398, 9.644], [6.864, 1.568, 12.973], [8.812, 12.692, 2.592], [13.608, 3.233, 4.953], [1.998, 11.832, 1.101], [6.569, 4.025, 5.19], [5.446, 10.926, 2.6], [13.738, 9.247, 6.886], [1.685, 0.159, 3.453], [5.472, 0.306, 4.621], [2.052, 6.229, 12.886], [11.76, 2.136, 8.018], [4.935, 5.297, 7.778], [13.028, 7.025, 3.546], [2.675, 8.073, 2.015], [11.888, 11.381, 1.09], [4.915, 9.242, 8.613], [7.987, 11.188, 10.229], [3.381, 11.431, 5.707], [8.118, 1.604, 2.29], [5.815, 4.207, 1.698], [12.413, 6.864, 11.884], [9.934, 7.629, 0.436], [13.434, 3.758, 11.205], [8.725, 1.049, 6.141], [10.373, 4.836, 5.603], [1.922, 11.228, 9.227]]}}, "run_times": ["melt and quench on a learned NEP in LAMMPS, and an anneal on PET-MAD-S 1.6, 6 runs (100 atoms): 695 to 2,226 s each on 4 vCPUs (AMD EPYC, Intel Xeon).", "r²SCAN+rVV10 relaxation in VASP, 6 runs (100 atoms): 314 to 1,450 s each on 16 vCPUs (AMD EPYC, Intel Xeon).", "r²SCAN response to a field in VASP, 4 runs (100 atoms): 1,008 to 1,135 s each on 16 vCPUs (Intel Xeon).", "r²SCAN+rVV10 force constants in VASP, 4 runs (100 atoms): 441 to 494 s each on 16 vCPUs (AMD EPYC, Intel Xeon).", "r²SCAN+rVV10 elastic constants in VASP, 6 runs (100 atoms): 695 to 1,020 s each on 16 vCPUs (AMD EPYC, Intel Xeon).", "HSE06 levels in VASP, 4 runs (100 atoms): 159 to 249 s each on 16 vCPUs (AMD EPYC, Intel Xeon).", "r²SCAN optical spectrum in VASP, 4 runs (100 atoms): 367 to 663 s each on 16 vCPUs (AMD EPYC, Intel Xeon)."]}